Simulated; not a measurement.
{"material": "amorphous SiO₂/largely crystalline HfO₂ with an oxide layer of 75% W and 25% Yb", "family": "dipole layers between amorphous silica and largely crystalline hafnia", "design": {"dopant": "W", "codopant": "Yb", "share": 25}, "added_cations_1e14_per_cm2": {"W": 5.44, "Yb": 1.81}, "method": "Learned potentials made this structure. NEP89 quenched the two films, and PET-MAD relaxed them, and then, with every mass set to 25 u, melted the middle of the stack at 5000 K, held it at 3200 K for 4.5 ps, cooled it to 1400 K in 9 ps and then to 100 K, and relaxed it. r²SCAN in VASP at 420 eV (PAW, Γ point, dipole correction) then relaxed it for up to 12 steps, towards 0.12 eV/Å. Atoms tagged 0 stayed where the potentials put them, and those tagged 2 moved as one body. A threshold shift is the vacuum step of a blank, which is the same stack with a layer of HfO₂, less this stack's. The learned potential is poor for open 4f shells, so it melted Lu in place of Yb, and only the DFT relaxation tells the two apart. There Yb is trivalent, with its 4f electrons held in the core, so their levels are left out of the gap. Our DFT code has no PAW file of Eu, Gd or Yb with 4f in the core, so VASP calculated these cells. The undoped ones are our DFT code's.", "check_against_measurements": "This method missed its check: for six elements, differences between mean shifts were 0.32 V off, where 0.25 was allowed and predicting no change gives 0.44. That supports a large change's direction, and not its size. The other quantities are unchecked. No measured shift was compared for W. No measured shift was compared for Yb.", "limits": "There is no silicon channel, gate metal or fixed charge, and the layer was put at the interface by hand. The potentials have no explicit long-range electrostatics. PET-MAD's energies favour large dipoles more than r²SCAN's do, so it probably exaggerates differences between layers. The slab's free faces can set its gap. The melt's height is fixed by an assumed volume for each oxide, which the added thickness mostly repeats.", "note": "This is one small glass. Its step scatters from glass to glass by 0.6 to 1.2 V, depending on the layer, so only the mean of many is a prediction. A state's shares are of its weight inside VASP's PAW spheres, and another division would give other shares.", "zero_of_the_shifts": "The blank only adds HfO₂ to HfO₂, which should shift nothing, yet its vacuum step lies 0.26 ± 0.05 V from that of the stack with no layer, for an unknown cause. So the zero of these shifts is unsure by about that much, and those from the blank were mostly more negative than the measured ones. This layer's mean shift is negative from the blank and positive from the stack with no layer, so the calculation doesn't show which way it moves a threshold.", "threshold_shift_of_all_cells_V": {"mean": -0.183, "standard_error": 0.09, "cells": 126, "mean_from_the_stack_with_no_layer": 0.083}, "r2SCAN": {"vacuum_step_hafnia_less_silica_eV": -0.97, "slab_gap_eV": 2.743, "highest_filled_state_shares": {"O": 0.94, "Si": 0.0, "Hf": 0.06, "W": 0.0, "Yb": 0.0}, "lowest_empty_state_shares": {"O": 0.21, "Si": 0.0, "Hf": 0.1, "W": 0.69, "Yb": 0.0}, "threshold_shift_V": -0.674, "largest_force_left_eV_per_angstrom": 0.148, "dopants": {"W": {"effective_coordination_number": 4.3, "oxygen_bond_angstrom": 1.818, "share_of_its_oxygens_on_Si": 0.19, "share_of_its_oxygens_on_Hf": 0.52}, "Yb": {"effective_coordination_number": 4.16, "oxygen_bond_angstrom": 2.122, "share_of_its_oxygens_on_Si": 0.5, "share_of_its_oxygens_on_Hf": 0.0}}, "Si_O_Si_bridges": 41, "oxygens_on_one_Si": 14, "O_O_bonds": 0}, "structure_from_the_learned_potentials": {"cell_angstrom": [10.5, 10.5, 31.0], "elements": "O O O O O O Si Si Si O O O Si O Si Si Si Si O O O O O Si O O O Si O O Si O O O Si O O O Si O O Si O O O O O Si Si O Si O O O O O Si O O Si O Si O Si Si Si O O Si O O O O Hf Hf O Hf Hf O O Hf O O O Hf O O O O O O O Hf O Hf O O O O O Hf Hf O O O Hf Hf Hf O Hf O Hf O O O Hf O Hf O O O O O Hf O O O O O Hf O O Hf O Hf O O O Hf O O Hf Hf O O O W W O O O W O Yb W Yb O O O O O O W O O O W O O O O O O", "tags": "11001100000011010001100001110101101101101100000100001011100001010101011112222112122221212122212121222122211211112112121221211112221211111111221211111111111111111111111111111", "positions_angstrom": [[2.677, 5.647, 17.615], [10.386, 7.773, 11.97], [2.245, 6.961, 6.267], [9.739, 0.756, 5.48], [0.689, 3.287, 11.285], [7.384, 9.988, 10.147], [4.377, 3.445, 7.048], [8.325, 4.834, 6.828], [2.793, 5.748, 7.195], [3.972, 4.904, 6.416], [1.731, 2.239, 9.118], [9.006, 8.667, 5.808], [6.768, 8.163, 12.911], [5.322, 7.854, 12.255], [6.05, 4.673, 9.056], [8.117, 10.481, 11.531], [5.438, 9.182, 6.884], [8.047, 7.608, 6.605], [8.058, 1.578, 7.251], [3.194, 2.283, 11.113], [2.749, 4.669, 10.314], [2.16, 9.079, 8.017], [0.265, 2.458, 7.057], [9.608, 6.411, 8.839], [4.755, 3.789, 8.608], [6.947, 3.822, 10.19], [9.334, 3.024, 15.208], [0.445, 9.224, 11.654], [3.973, 8.956, 6.209], [7.714, 3.527, 12.892], [6.451, 1.424, 7.129], [8.019, 1.604, 11.398], [2.948, 6.818, 13.692], [10.213, 9.863, 7.687], [9.32, 6.57, 11.924], [9.801, 5.465, 12.944], [1.187, 9.284, 5.61], [5.311, 5.822, 9.946], [4.327, 1.426, 11.764], [9.506, 5.06, 7.941], [9.314, 6.042, 10.372], [1.533, 6.753, 17.973], [5.422, 9.258, 8.527], [1.712, 4.614, 7.667], [3.032, 2.526, 6.934], [6.487, 8.022, 6.478], [5.645, 2.652, 6.416], [3.658, 5.982, 9.995], [9.346, 2.083, 6.391], [3.34, 6.514, 8.508], [2.411, 8.58, 6.481], [6.914, 4.845, 7.675], [7.256, 9.72, 12.695], [8.411, 7.38, 8.214], [0.715, 9.531, 10.108], [9.693, 10.259, 11.942], [2.04, 3.174, 10.467], [0.404, 7.352, 8.611], [8.251, 6.157, 5.891], [1.647, 2.975, 7.689], [6.047, 0.08, 6.325], [4.288, 0.274, 14.478], [5.942, 1.275, 8.661], [7.034, 2.919, 11.539], [10.173, 9.781, 6.066], [5.9, 10.407, 9.562], [8.738, 3.546, 5.907], [4.878, 0.2, 10.811], [0.667, 8.96, 8.631], [5.59, 2.408, 12.062], [0.307, 0.61, 16.26], [1.167, 2.452, 14.125], [3.405, 4.856, 19.969], [2.025, 4.385, 23.988], [9.022, 4.379, 23.994], [0.273, 0.244, 23.696], [0.278, 6.969, 25.089], [7.026, 7.959, 21.355], [9.029, 9.394, 21.828], [7.276, 5.494, 23.709], [9.704, 5.416, 20.184], [7.276, 0.245, 23.703], [5.527, 5.825, 25.52], [0.257, 2.966, 23.505], [3.774, 1.716, 25.089], [8.617, 6.994, 20.713], [2.023, 0.576, 25.506], [8.62, 0.527, 18.172], [5.522, 3.013, 25.473], [5.506, 6.983, 20.621], [2.033, 8.269, 25.452], [3.792, 8.218, 23.5], [0.269, 1.717, 25.088], [5.631, 1.101, 14.71], [3.783, 6.971, 25.088], [9.015, 4.304, 21.837], [9.029, 8.266, 25.466], [2.249, 7.519, 19.235], [2.029, 5.829, 25.512], [2.016, 3.016, 25.455], [5.528, 9.631, 23.984], [2.429, 0.295, 20.34], [9.025, 0.571, 25.514], [3.777, 0.245, 23.694], [5.533, 8.267, 25.464], [7.423, 3.074, 21.43], [8.942, 0.211, 20.272], [5.528, 4.38, 23.996], [7.402, 6.602, 16.911], [3.653, 3.17, 21.309], [4.454, 1.182, 20.951], [0.447, 9.56, 17.669], [5.519, 0.57, 25.511], [6.299, 9.347, 16.655], [0.625, 6.341, 21.109], [7.272, 1.717, 25.096], [7.04, 1.326, 20.39], [9.024, 9.63, 23.987], [3.515, 0.203, 15.903], [9.031, 5.823, 25.518], [3.782, 2.966, 23.507], [2.232, 10.263, 18.249], [3.78, 5.493, 23.704], [4.134, 9.769, 17.543], [4.137, 9.413, 19.692], [5.581, 3.871, 21.811], [0.232, 3.636, 19.797], [9.015, 3.014, 25.471], [7.27, 2.964, 23.51], [2.026, 9.635, 23.98], [0.404, 0.856, 20.125], [0.274, 5.492, 23.703], [4.081, 6.619, 19.287], [1.946, 4.036, 21.928], [0.485, 2.527, 21.493], [9.062, 1.743, 21.615], [1.832, 9.355, 21.641], [2.18, 1.548, 21.886], [1.904, 4.029, 18.734], [7.811, 4.189, 19.539], [0.272, 8.216, 23.503], [7.28, 6.971, 25.095], [0.23, 8.209, 21.318], [7.282, 8.215, 23.505], [7.843, 7.166, 12.245], [1.131, 7.898, 16.913], [0.406, 2.306, 15.687], [6.419, 4.04, 18.327], [8.097, 0.745, 15.372], [6.704, 7.916, 14.527], [5.483, 0.503, 18.357], [3.442, 8.071, 12.684], [7.192, 9.348, 19.821], [7.034, 2.559, 14.766], [5.636, 0.023, 20.179], [9.971, 3.482, 12.884], [10.202, 9.025, 19.439], [1.913, 9.225, 12.403], [1.301, 3.241, 16.914], [5.762, 9.59, 21.836], [6.793, 3.324, 16.74], [2.679, 2.382, 19.524], [7.906, 10.168, 16.735], [0.303, 5.775, 18.432], [4.574, 7.754, 17.359], [5.341, 3.023, 19.178], [5.997, 7.136, 16.081], [9.136, 8.941, 16.543], [3.648, 0.932, 13.138], [4.206, 9.179, 14.039], [5.332, 5.724, 15.378], [3.236, 7.172, 11.025], [5.452, 5.507, 18.176]]}, "structure_after_r2SCAN": {"cell_angstrom": [10.5, 10.5, 31.0], "elements": "O O O O O O Si Si Si O O O Si O Si Si Si Si O O O O O Si O O O Si O O Si O O O Si O O O Si O O Si O O O O O Si Si O Si O O O O O Si O O Si O Si O Si Si Si O O Si O O O O Hf Hf O Hf Hf O O Hf O O O Hf O O O O O O O Hf O Hf O O O O O Hf Hf O O O Hf Hf Hf O Hf O Hf O O O Hf O Hf O O O O O Hf O O O O O Hf O O Hf O Hf O O O Hf O O Hf Hf O O O W W O O O W O Yb W Yb O O O O O O W O O O W O O O O O O", "tags": "11001100000011010001100001110101101101101100000100001011100001010101011112222112122221212122212121222122211211112112121221211112221211111111221211111111111111111111111111111", "positions_angstrom": [[2.637, 5.765, 17.654], [10.52, 7.771, 11.931], [2.245, 6.961, 6.267], [9.739, 0.756, 5.48], [0.751, 3.3, 11.3], [7.405, 9.992, 10.144], [4.377, 3.445, 7.048], [8.325, 4.834, 6.828], [2.793, 5.748, 7.195], [3.972, 4.904, 6.416], [1.731, 2.239, 9.118], [9.006, 8.667, 5.808], [6.833, 8.224, 12.952], [5.394, 7.867, 12.298], [6.05, 4.673, 9.056], [8.146, 10.496, 11.525], [5.438, 9.182, 6.884], [8.047, 7.608, 6.605], [8.058, 1.578, 7.251], [3.284, 2.315, 11.029], [2.765, 4.699, 10.319], [2.16, 9.079, 8.017], [0.265, 2.458, 7.057], [9.608, 6.411, 8.839], [4.755, 3.789, 8.608], [6.978, 3.829, 10.162], [9.378, 3.126, 15.199], [0.504, 9.256, 11.647], [3.973, 8.956, 6.209], [7.793, 3.574, 12.841], [6.451, 1.424, 7.129], [8.071, 1.618, 11.377], [2.985, 6.916, 13.709], [10.213, 9.863, 7.687], [9.393, 6.625, 11.925], [9.853, 5.515, 12.951], [1.187, 9.284, 5.61], [5.322, 5.826, 9.946], [4.379, 1.463, 11.744], [9.506, 5.06, 7.941], [9.323, 6.066, 10.381], [1.483, 6.863, 18.002], [5.422, 9.258, 8.527], [1.712, 4.614, 7.667], [3.032, 2.526, 6.934], [6.487, 8.022, 6.478], [5.645, 2.652, 6.416], [3.673, 6.01, 10.002], [9.346, 2.083, 6.391], [3.34, 6.514, 8.508], [2.411, 8.58, 6.481], [6.914, 4.845, 7.675], [7.262, 9.794, 12.708], [8.411, 7.38, 8.214], [0.721, 9.562, 10.093], [9.713, 10.24, 11.952], [2.086, 3.189, 10.452], [0.404, 7.352, 8.611], [8.251, 6.157, 5.891], [1.647, 2.975, 7.689], [6.047, 0.08, 6.325], [4.299, 0.383, 14.482], [5.942, 1.275, 8.661], [7.096, 2.938, 11.511], [10.173, 9.781, 6.066], [5.916, 10.404, 9.564], [8.738, 3.546, 5.907], [4.915, 0.198, 10.831], [0.667, 8.96, 8.631], [5.658, 2.43, 12.047], [0.298, 0.721, 16.284], [1.229, 2.511, 14.123], [3.388, 4.945, 19.989], [1.957, 4.439, 23.943], [8.954, 4.433, 23.949], [0.205, 0.298, 23.652], [0.21, 7.023, 25.045], [7.002, 8.054, 21.329], [8.96, 9.479, 21.8], [7.208, 5.548, 23.665], [9.629, 5.483, 20.166], [7.208, 0.299, 23.658], [5.459, 5.879, 25.476], [0.189, 3.019, 23.461], [3.706, 1.77, 25.044], [8.599, 7.097, 20.712], [1.955, 0.63, 25.462], [8.593, 0.597, 18.14], [5.454, 3.067, 25.429], [5.5, 7.085, 20.576], [1.965, 8.323, 25.408], [3.724, 8.272, 23.456], [0.201, 1.771, 25.044], [5.628, 1.228, 14.745], [3.715, 7.025, 25.044], [8.943, 4.384, 21.811], [8.961, 8.32, 25.422], [2.193, 7.607, 19.286], [1.961, 5.883, 25.468], [1.948, 3.069, 25.411], [5.46, 9.684, 23.94], [2.353, 0.363, 20.341], [8.957, 0.625, 25.469], [3.71, 0.299, 23.65], [5.465, 8.321, 25.419], [7.375, 3.146, 21.401], [8.893, 0.293, 20.252], [5.46, 4.434, 23.952], [7.363, 6.684, 16.99], [3.601, 3.24, 21.299], [4.407, 1.284, 20.924], [0.395, 9.67, 17.693], [5.452, 0.624, 25.467], [6.267, 9.45, 16.616], [0.55, 6.385, 21.096], [7.204, 1.771, 25.051], [6.994, 1.416, 20.357], [8.956, 9.684, 23.942], [3.483, 0.312, 15.881], [8.963, 5.877, 25.473], [3.714, 3.02, 23.463], [2.184, 10.356, 18.243], [3.712, 5.547, 23.66], [4.065, 9.876, 17.527], [4.08, 9.499, 19.67], [5.53, 3.921, 21.776], [0.174, 3.731, 19.786], [8.948, 3.068, 25.427], [7.202, 3.018, 23.466], [1.958, 9.688, 23.936], [0.352, 0.942, 20.076], [0.206, 5.545, 23.659], [4.022, 6.713, 19.306], [1.88, 4.092, 21.89], [0.439, 2.593, 21.458], [9.013, 1.832, 21.563], [1.74, 9.432, 21.617], [2.115, 1.601, 21.876], [1.866, 4.15, 18.776], [7.74, 4.28, 19.515], [0.204, 8.27, 23.459], [7.212, 7.024, 25.051], [0.154, 8.249, 21.299], [7.214, 8.269, 23.461], [7.952, 7.284, 12.275], [1.109, 8.025, 16.951], [0.458, 2.41, 15.701], [6.36, 4.155, 18.273], [8.106, 0.861, 15.316], [6.78, 7.992, 14.564], [5.432, 0.583, 18.325], [3.514, 8.15, 12.676], [7.149, 9.437, 19.795], [7.057, 2.665, 14.728], [5.582, 0.103, 20.156], [10.043, 3.538, 12.888], [10.146, 9.111, 19.438], [1.983, 9.312, 12.373], [1.329, 3.369, 16.936], [5.702, 9.658, 21.811], [6.792, 3.466, 16.672], [2.594, 2.487, 19.551], [7.896, 10.252, 16.674], [0.249, 5.885, 18.441], [4.525, 7.883, 17.359], [5.274, 3.094, 19.073], [5.976, 7.249, 16.116], [9.148, 9.034, 16.479], [3.684, 1.032, 13.126], [4.263, 9.29, 14.03], [5.317, 5.845, 15.364], [3.289, 7.217, 11.028], [5.362, 5.62, 18.163]]}, "run_times": ["melt and quench of 2 cells with the learned potential PET-MAD, 64 runs (173 atoms): 2,274 to 6,916 s each on 4 vCPUs (AMD EPYC, Intel Xeon).", "r²SCAN relaxation in VASP, 128 runs (173 atoms): 1,358 to 14,206 s each on 16 vCPUs (AMD EPYC, Intel Xeon).", "HSE06 single point in VASP, 4 runs (173 atoms): 2,264 to 3,886 s each on 16 vCPUs (AMD EPYC, Intel Xeon)."]}